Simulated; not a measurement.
{"formula": "RuIr3Ga4", "space_group": "I4/mmm", "property": "optical response and colour of a metal", "method": {"name": "r²SCAN", "program": "dft", "known_error": "In our tests on 21 metals, its reflectance near 633 nm missed the measured one by 4 percentage points in the median, but by 19 to 28 in copper, TiN and AuAl₂, and in an earlier test by 38 in VN."}, "notes": ["The spectrum is that of independent particles, without local fields or spin–orbit coupling. The free electrons' damping isn't calculated, but taken as 0.1 eV. The transitions between bands are smeared by 0.1 eV, and their lifetimes, which would smooth peaks and dips, are left out.", "A reflectance is a flat surface's at normal incidence, and the colour is that of its mirror reflection in daylight. They and ε are means over polarisations. The film is free-standing and has that mean ε, and the sunlight is AM1.5G. The sphere is far smaller than the wavelength, and a value for a range is a mean over photon energy. The dip is the lowest clear local minimum from 390 to 750 nm, and its place is only rough.", "The lowest plasmon is taken as the first energy at which ε₁ rises through zero with an ε₂ under 2, or under 5 if that zero is sharp. The strongest peak of energy loss can lie far higher. Over 8 eV ε₁ often grazes zero, so the plasmon can be many eV wide, and another zero could have counted. Its energy hasn't been tested against measurement."], "caution": "The crystal's structure or ground state is in some doubt; see the notes after the results.", "values": {"unscreened_plasma_energy_of_free_electrons_eV": 5.77, "least_unscreened_plasma_energy_over_polarisations_eV": 5.71, "polarisation_of_plasmon_and_onset": "none, as they are those of the mean ε", "lowest_plasmon_eV": 19.81, "interband_onset_eV": null, "reflectance_percent": {"450 nm": 47, "550 nm": 43, "633 nm": 45, "650 nm": 46}, "permittivity_at_633_nm": {"ε1": 3.2, "ε2": 14}, "dip_in_reflectance": {"wavelength_nm": 400, "reflectance_percent": 40}, "interband_ε2": {"0.5 eV": 18, "0.75 eV": 15, "1 eV": 14, "1.25 eV": 15, "1.5 eV": 15, "2 eV": 14, "3 eV": 11, "5 eV": 7.0}, "colour_CIELAB": {"L*": 72, "a*": 2, "b*": -2, "C*": 2}, "sunlight_absorbed_by_an_opaque_piece_percent": 47, "daylight_through_a_10_nm_film_percent": 31, "width_of_hyperbolic_range_eV": 0.0, "absorption_of_a_small_sphere_in_water_um2_per_um3": {"400 to 700 nm": 15, "700 to 1350 nm": 8.0}, "mean_interband_ε2_from_800_to_2500_nm": 15}, "structure": {"cell": {"a": 4.261, "c": 12.067}, "sites": [["Ru", "2a", 0, 0, 0], ["Ir", "2b", 0, 0, 0.5], ["Ir", "4e", 0, 0, 0.2494], ["Ga", "8g", 0, 0.5, 0.1227]], "relaxed_in": "r²SCAN", "starting_structure": "a guess, made by putting other elements into another crystal's structure, and relaxing or resizing it with learned potentials"}, "ground_state": {"method": "r²SCAN", "program": "dft", "energy_above_hull_meV_per_atom": 0, "magnetic_order": "none"}, "notes_on_the_results": {"notes": ["The free electrons' plasma energy is 5.77 eV (5.8 across c and 5.7 along c). The mean ε₁ first rises through zero at 1.44 eV, but with an ε₂ of 16 that is too damped to count as a plasmon. The lowest zero that is sharp, or has little loss, is the plasmon at 19.81 eV.", "The mean ε₂ of the transitions between bands is already over 1 at 0.3 eV, the lowest energy that is looked at, so no onset is given. A clear window, in which it stays under 1 just above the plasmon, is looked for only where the plasmon lies under 5 eV.", "Between 0.5 and 5 eV, a small sphere of it in water absorbs with its most prominent peak at 4.92 eV, where its cross-section for each volume is 55 μm² per μm³ and ε is 0.35 + 7.3i for the polarisation that absorbs most. The sphere's plasmon needs ε₁ near −3.5 and a small ε₂.", "From 4.27 eV to 4.43 eV, ε₁ is negative for one polarisation and positive for another, and that is the widest of several such stretches. But to count as hyperbolic it has to be larger in size than ε₂ in both, and no such range is 0.05 eV wide. Within that stretch it comes nearest at 4.34 eV, where ε is 0.60 + 11i across c and −0.62 + 12i along c.", "The remaining notes are on the crystal's structure and ground state.", "Learned potentials relaxed some other structures of this formula and put them higher, and DFT didn't calculate them, so one may still be lower."]}, "run_times": {"this_property": ["r²SCAN single point with independent-particle optics (8 atoms, 576 k-points, 115 bands, k·p interpolation between the k-points): 1.8 min on 4 vCPUs (AMD EPYC)."]}}